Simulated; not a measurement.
{"fragment": "Rh(CH2CHCH2)", "formula": "RhC3H5", "face": "Rh(100)", "about": "Part of a network of reactions for the thermal atomic layer deposition of Rh on itself. The slab was cut from the crystal at rev-vdW-DF2's lattice (a = 3.811 Å), and is 7.6 Å thick, with its lowest 60% of atoms held. In rev-vdW-DF2 its surface energy is 14% above that of the lowest face that was tried, (111). In rev-vdW-DF2's tests of this slab with Cl, CO and an adatom, a finer k-mesh than the energies' moved an energy of adsorption by up to 0.01 eV (0.6%), a wider cell (where the site was the same) by 0.007 eV (0.4%), and more held layers by 0.02 eV (1.1%), where the percentages are of those energies' mean size.", "method": "Plane-wave PAW DFT. rev-vdW-DF2 made the structures and vibrations, from starts that learned potentials proposed, and r²SCAN+rVV10, optB88-vdW and RPBE are single points on those structures. optB88-vdW is close kin to rev-vdW-DF2, so their agreement shows little, and RPBE has no dispersion, so it binds large fragments too weakly. A star marks what is adsorbed. Each fragment is alone in its cell on a clean face, where a film that grows is crowded and rough. Energies are electronic, with no zero-point energy unless they say so. The slab is Rh80, with its lowest 48 atoms held, in a cell of 1.16 nm² by 25 Å, with a dipole correction. Its k-mesh is 2×2 shifted for structures and 3×3 for energies, which are extrapolated from a Gaussian smearing of 0.2 eV. Each energy had a search for lower electronic states. rev-vdW-DF2's also tested for a magnet, and the other methods have spin only where it found one. Free molecules and solids were relaxed in rev-vdW-DF2 too, in cells and meshes of their own, and each method has one cutoff for them and the slab. Atoms count as bonded within 1.22 times the sum of their covalent radii plus 0.1 Å, and hollows of different stacking aren't told apart. Wavenumbers are with the slab held still, so by the reduced mass the stretch of a bond to one of its atoms is too low, by up to about half where that atom is much the lighter.", "search": "The learned potential PET-MAD relaxed 112 starts, which were made by docking it at random sites. It then tried 64 changes to the lowest. Another learned potential relaxed 144 more starts. DFT relaxed 5 of the proposed structures.", "known_errors": ["Against 9 binding energies of H, O and small molecules on Ru, Rh and Ir, derived from measurements, the mean absolute error was 0.33 eV (29% of the mean size) in rev-vdW-DF2, 0.49 (43%) in r²SCAN+rVV10, 0.33 (29%) in optB88-vdW and 0.29 (25%) in RPBE. In rev-vdW-DF2, all of them were too strong. RPBE's error is mostly that of NH₃ and two alkanes, which it binds too weakly or not at all. In rev-vdW-DF2, 7 differences between them of over 0.2 eV (0.61 on average) were 25% off, and 100% had the right sign. So rev-vdW-DF2 missed our pass mark (0.2 eV and 25%, with differences under 50% off and 85% right in sign). Trends between faces are barely tested. No measured case had a halogen, a precursor or a large ligand, or was on Mo or a compound.", "In all 26 whole reactions that were checked against tabulated enthalpies (of metal halides, carbonyls and RuO₄), all four methods put the way from the gaseous precursor to the film too far uphill, by a mean 1.6 to 1.9 eV a molecule (47% to 57% of the mean size). Their spread doesn't show this error, and how it's shared among the steps is unknown.", "A random 75 early fragments were searched again, about three times as hard and from another seed. In rev-vdW-DF2 that found a state over 0.1 eV lower (3% of a mean formation energy) in 6 of them, by at most 0.8 eV. The larger ones among them had had about 50 to 65 starts on PET-MAD, where later ones have 112."], "first_starts_that_became_something_else_on_PET-MAD": {"RhH(CH2CHCH)*": 5, "Rh* + CH2CHCH2*": 5, "Rh(CHCHCH)* + 2 H*": 1, "RhH(CHCHCH)* + H*": 1, "others": 1}, "formation_energy_eV": {"reaction": "Rh(solid) + 3 CH4(g) → Rh(CH2CHCH2)* + 3.5 H2(g)", "rev-vdW-DF2": 2.42, "r²SCAN+rVV10": 2.53, "optB88-vdW": 2.38, "RPBE": 3.48, "range": "1.10 eV, 41% of their mean size (0.15 eV without RPBE)", "signs": "agree"}, "in_rev-vdW-DF2": {"bonded": "Rh to 4 Rh; C to 1 Rh (×2)", "bonds_to_the_slab_Å": {"Rh1–Rh(s)": [2.48, 2.5, 2.51, 2.62], "C5–Rh(s)": [2.26], "C7–Rh(s)": [2.12]}, "own_bonds_Å": {"Rh1–C2": 2.06, "C2–H3": 1.1, "C2–H4": 1.1, "C2–C5": 1.46, "C5–H6": 1.1, "C5–C7": 1.47, "C7–H8": 1.1, "C7–H9": 1.1}, "bader_charge_e": -0.07, "bader_charges_e": {"Rh1": 0.09, "C2": -0.13, "H3": 0.03, "H4": 0.03, "C5": -0.07, "H6": 0.03, "C7": -0.12, "H8": 0.04, "H9": 0.03}, "work_function_eV": {"clean": 5.37, "with_it": 4.78}, "d_band_centre_of_the_bonded_atoms_when_clean_eV": -1.7, "largest_move_of_a_slab_atom_Å": 0.24, "wavenumbers_cm-1": "77 98 113 126 162 170 303 369 452 518 597 616 839 893 897 958 969 1131 1158 1308 1381 1385 2920 2923 2943 3000 3004", "poses_and_their_eV_above_it_on_the_structures_mesh": [["Rh to 4 Rh; C to 1 Rh (×2)", 0.0], ["Rh to 4 Rh; C to 2 Rh; H to 1 Rh", 0.02], ["Rh to 4 Rh; C to 2 Rh; C to 1 Rh (×2)", 0.06]], "structure_Å": "Rh1 0.00 0.00 1.66; C2 -0.85 -1.22 3.08; H3 0.01 -1.70 3.58; H4 -1.38 -0.50 3.73; C5 -1.72 -2.10 2.31; H6 -2.79 -1.85 2.35; C7 -1.41 -3.52 2.11; H8 -2.23 -4.20 2.40; H9 -0.44 -3.84 2.51; Rh(s) -1.31 1.41 0.05; Rh(s) -1.44 -1.39 0.18; Rh(s) 1.44 1.47 0.04; Rh(s) 1.40 -1.27 0.05; Rh(s) -1.33 -3.99 0.05"}, "run_times": ["a search for a fragment's poses with the learned potential PET-MAD (89 atoms): 625 s on 16 vCPUs (Intel Xeon).", "relaxations with a learned potential, and not DFT (89 atoms): 25 s on one shared H100.", "rev-vdW-DF2 relaxation of a slab, 6 runs (80 to 89 atoms): 67 to 914 s each on 16 vCPUs (AMD EPYC, Intel Xeon).", "rev-vdW-DF2 single point on a slab, with a search for lower electronic states, 4 runs (80 to 89 atoms): 36 to 1,495 s each on 16 vCPUs (AMD EPYC, Intel Xeon).", "r²SCAN+rVV10 single point on a slab, with a search for lower electronic states, 2 runs (80 to 89 atoms): 157 to 603 s each on 16 vCPUs (AMD EPYC, Intel Xeon).", "optB88-vdW single point on a slab, with a search for lower electronic states, 2 runs (80 to 89 atoms): 78 to 129 s each on 16 vCPUs (AMD EPYC, Intel Xeon).", "RPBE single point on a slab, with a search for lower electronic states, 2 runs (80 to 89 atoms): 92 to 153 s each on 16 vCPUs (AMD EPYC, Intel Xeon).", "rev-vdW-DF2 force constants of an adsorbate by finite differences in the DFT code, 2 runs (89 atoms): 650 to 724 s each on 16 vCPUs (AMD EPYC, Intel Xeon)."]}